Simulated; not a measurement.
{"formula": "KI", "space_group": "Fm-3m", "property": "the band gap in LAK, TASK, mTASK or HLE17, semilocal stand-ins for a hybrid", "method": {"name": "a meta-GGA made for gaps, starting from the crystal as relaxed in r²SCAN+rVV10", "program": "VASP 6.6.1", "settings": {"functional": "LAK"}, "run_in": "LAK", "in_general": "Each meta-GGA is self-consistent on the ground state's structure and magnetic order, without spin–orbit coupling. In our tests against measured gaps, mean errors for s–p semiconductors and wide-gap insulators were: TASK +0.1 and −0.5 eV, mTASK +0.4 and +0.5, LAK −0.2 and −2.4, HLE17 −0.3 and −1.7, and r²SCAN −0.6 and −2.5. All were low for oxides with empty d shells, and TASK averaged −0.7 in oxides and fluorides. VASP gives the levels, and our own scripts find the band edges. Any check in GPAW calls Libxc through a wrapper of our own for LAK and HLE17, and makes some of its PAW files afresh."}, "structure": {"cell": {"a": 7.006}, "sites": [["K", "4a", 0, 0, 0], ["I", "4b", 0.5, 0.5, 0.5]], "relaxed_in": "r²SCAN+rVV10", "starting_structure": "a measured one from the Crystallography Open Database"}, "values": {"band_gap_in_LAK_in_eV": 4.59, "excess_of_the_least_direct_gap_over_the_band_gap_in_LAK_in_eV": 0}, "notes_on_the_results": {"notes": ["Band gap in LAK, by VASP, on the structure that r²SCAN+rVV10 gave: 4.59 eV, direct, at Γ.", "Band gap in r²SCAN+rVV10 itself, by our DFT code in the ground state: 4.58 eV, direct, at Γ."]}, "run_times": {"this_calculation": ["VASP, LAK ground state and band-edge search (2 atoms, 5×5×5 k-mesh): 30 s on 16 vCPUs (AMD EPYC)."]}}